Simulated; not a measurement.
{"formula": "InGa", "space_group": "Pmmm", "property": "electric field gradients and quadrupole couplings", "method": {"name": "r²SCAN", "program": "dft", "known_error": "In our tests on 74 crystals, 83 quadrupole couplings of various elements lay typically 10% from the measured ones, and within 25% four times in five, though small ones can be far off."}, "notes": ["The gradients are for atoms at rest. Vzz is the tensor's principal value of largest size. A coupling is the size of eQVzz/h, for the isotope's tabulated quadrupole moment Q (Stone, IAEA, INDC(NDS)-0833, 2021).", "Spin–orbit coupling is left out, which can move the gradients at and beside In. In our tests it moved some heavy elements' by next to nothing, and Bi's in Bi₂Se₃ by over half."], "caution": "Some of these results are doubtful; see the notes after them.", "structure": {"cell": {"a": 3.194, "b": 3.291, "c": 4.213}, "sites": [["In", "1a", 0, 0, 0], ["Ga", "1h", 0.5, 0.5, 0.5]], "relaxed_in": "r²SCAN", "starting_structure": "a calculated one from the Alexandria database"}, "values": {"sites": {"In": {"Vzz_1e21_V_per_m2": 1.12, "asymmetry": 0.22, "isotope": "115In", "quadrupole_coupling_size_MHz": 21.0, "highest_NQR_line_MHz": 3.48}, "Ga": {"Vzz_1e21_V_per_m2": -1.3, "asymmetry": 0.46, "Vzz_axis": "along c", "isotope": "69Ga", "quadrupole_coupling_size_MHz": 5.39, "highest_NQR_line_MHz": 2.79}}}, "ground_state": {"method": "r²SCAN", "program": "dft", "energy_above_hull_meV_per_atom": 105, "magnetic_order": "none"}, "notes_on_the_results": {"notes": ["By Löwdin's projections, Ga's p orbital along the axis of Vzz holds 0.60 electrons, and the two across it 0.57 each on average. These counts move charge from anions to cations, so they compare only between sites with like neighbours, and to about 0.03 electron. In our tests an imbalance of under 0.2 electron followed the gradient poorly.", "At In, a coarser mesh of k-points may change the gradient by up to a quarter, or by 0.04 × 10²¹ V/m² where it is small.", "The remaining notes are on the crystal's structure and ground state.", "The crystal's structure is within 0.1 Å of space group P4/mmm.", "Another structure of this formula, one from Alexandria in space group P2_1/m, lies 44 meV per atom below the crystal."]}, "run_times": {"this_property": ["r²SCAN single point with electric field gradients (2 atoms, 21,850 k-points): 11 s on 16 vCPUs (Intel Xeon).", "r²SCAN single point with electric field gradients (2 atoms, 8,568 k-points): 34 s on 4 vCPUs (Intel Xeon).", "r²SCAN single point (2 atoms, 4,620 k-points): 24 s on 4 vCPUs (Intel Xeon).", "Together these used 6.8 vCPU-minutes."]}}